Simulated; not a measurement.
{"formula": "Pd(NO3)2·2H2O", "space_group": "P2_1/c", "property": "orbital make-up of the electronic states", "method": {"name": "r²SCAN+rVV10, with Löwdin's projections of the states", "program": "our DFT code", "known_error": "In our tests on 61 crystals, our DFT code and VASP agreed within 0.05 eV on a centre and 1 point on a share nine times in ten, but another choice of orbitals often changes a share by 10 to 60% of itself, and typically moves a centre by 0.1 eV, or by 0.3 for an early metal's d and 0.7 for a metal's p."}, "notes": ["Our DFT code projects the states on free atoms' orbitals, made orthogonal by Löwdin's method, and our own script averages over energy, so counts and shares are approximate.", "A shell's centre is the mean energy of the middle 80% of its filled states, over all its element's atoms, and its marks are the means around their 10% and 90% points. Its count includes its share of the bonds, so a formally empty shell has one too.", "Energies are from the valence-band top, and states are counted down to −12 eV. A shell may have gaps between its marks, so its centre is a mean and needn't be a level. Weight in a distant band can pull a mark far out, and the centre too.", "The shares of the highest filled and the lowest empty state are means over any states that are degenerate with them. Those within 0.3 eV can differ, since a flatter band nearby can outweigh that state.", "The rest of the states lies in shells that aren't named, such as most elements' outer s, or in no orbital, as between the atoms. Most metals' empty p shells aren't projected on, so their neighbours' counts and shares take in part of that weight.", "The remaining notes are on the crystal's structure and ground state.", "In a crystal of molecules, the gap in r²SCAN+rVV10 was typically 35 to 45% narrower than by G₀W₀ in our tests."], "caution": "Some of these results are doubtful; see the notes after them.", "values": {"filled_shells": {"Pd 4d": {"electrons_per_atom": 8.6, "centre_eV": -1.45, "lower_mark_eV": -5.3, "upper_mark_eV": -0.1}, "N 2p": {"electrons_per_atom": 1.8, "centre_eV": -8.66, "lower_mark_eV": -9.7, "upper_mark_eV": -7.6}, "H 1s": {"electrons_per_atom": 0.4, "centre_eV": -8.27, "lower_mark_eV": -10.2, "upper_mark_eV": -5.2}, "O 2p": {"electrons_per_atom": 4.6, "centre_eV": -4.61, "lower_mark_eV": -9.2, "upper_mark_eV": -1.6}}, "shares_within_0.3_eV_of_the_valence_band_top_percent": {"Pd 4d": 69, "O 2p": 23, "the rest": 7}, "shares_within_0.3_eV_of_the_conduction_band_bottom_percent": {"Pd 4d": 56, "O 2p": 34, "N 2p": 1, "H 1s": 1, "the rest": 8}, "shares_of_the_highest_filled_state_percent": {"Pd 4d": 71, "O 2p": 22, "the rest": 7}, "shares_of_the_lowest_empty_state_percent": {"Pd 4d": 57, "O 2p": 31, "N 2p": 1, "H 1s": 1, "the rest": 9}}, "structure": {"cell": {"a": 5.542, "b": 5.258, "c": 10.093, "beta": 97.02}, "sites": [["Pd", "2a", 0, 0, 0], ["N", "4e", 0.2388, 0.2288, 0.7231], ["H", "4e", 0.2614, 0.5994, 0.0415], ["H", "4e", 0.4236, 0.6672, 0.5942], ["O", "4e", 0.157, 0.0973, 0.283], ["O", "4e", 0.1898, 0.214, 0.5917], ["O", "4e", 0.3016, 0.7241, 0.5208], ["O", "4e", 0.3694, 0.0572, 0.7748]], "relaxed_in": "r²SCAN+rVV10", "starting_structure": "a calculated one from the Materials Project"}, "ground_state": {"method": "r²SCAN+rVV10", "program": "our DFT code", "energy_above_hull_meV_per_atom": 5, "magnetic_order": "none"}, "notes_on_the_results": {"notes": ["What a shell has below the lowest energy that is counted, as in the 2s bands of N, O and F, is left out, so its count can be short. That limit may run through a band here, so the marks and centres of H 1s may depend on it."]}, "run_times": {"this_property": ["Our DFT code, r²SCAN+rVV10 single point with density of states (30 atoms, 75 k-points, 660-point k-mesh for the density of states): 59 s on 16 vCPUs (Intel Xeon)."]}}